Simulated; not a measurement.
{"material": "amorphous Zr₆₂Nb₃₈ oxide", "family": "optical oxide films and glasses", "design": {"base": "Zr", "second": "Nb", "second_percent": 38, "third": null, "third_percent": 0, "fourth": null, "fourth_percent": 0}, "nominal_atomic_percent": {"Nb": 11.91, "O": 68.65, "Zr": 19.44}, "method": "One cell of this glass, which learned potentials quenched from the melt and DFT then relaxed. One cell's values scatter about the glass's. Springs kept the hot anions from pairing. So fast a quench leaves more disorder than a real glass has, and the composition may really crystallise or unmix. VASP then calculated the cells in r²SCAN+rVV10 at one k-point, without spin. A cell counts as relaxed if no force is over 0.15 eV/Å. A learned potential proposes how the ions follow a strain or a field, and directions in which it slides are pinned. That can leave one cell's modulus a fifth too high. The moduli are Voigt's averages, an upper bound. Neighbours are counted within 1.32 times the cation's usual distance to its three nearest anions, and their means are over the cations. The mean bond length averages each kind of bond's median. The formation energy is from the elements' crystals and molecules, whose runs had their own cutoff and k-meshes, with no correction. The electrons' responses are plain r²SCAN's. The spectrum is of independent electrons on a finer mesh, with the empty bands raised by HSE06's shift. Tauc's line is fitted where α is 30,000 to 200,000 per cm, and no gap is given where it ends well below the cells' lowest transitions. The index is at 633 nm, from ε∞ in a finite field, with that spectrum's dispersion.", "check_against_measurements": {"summary": "Against measurements on dense films and bulk glasses of oxides and oxynitrides, this method's mean error, and its root-mean-square error in a change, were: density 1% low and 5% (45 cases); Young's modulus 18% low and 21% (29 cases); index 1% high and 3% (34 cases); dielectric constant κ 3% low and 37% (76 cases); Tauc gap 13% low and 23% (31 cases, and 1 with no value). Over amorphous materials of all sorts, they were 1% high and 2% for 50 bond lengths, and 1% high and 13% for 53 coordination numbers. No formation energy or thermal conductivity was compared.", "properties": {"density": {"bar": "met", "least_change_taken_as_resolved": "12%"}, "Young's modulus": {"bar": "missed, with an error in a change of 21% (23% among films), against a bar of 11% and 64% for predicting no change", "least_change_taken_as_resolved": "26%"}, "refractive index": {"bar": "missed, with an error in a change of 4.1% among films, against a bar of 3.5% and 19% for predicting no change", "least_change_taken_as_resolved": "7%"}, "dielectric constant κ": {"bar": "missed, with an error in a change of 37% (45% among films), against a bar of 15% and 90% for predicting no change", "least_change_taken_as_resolved": "57%"}, "Tauc gap": {"bar": "missed, with an error in a change of 23%, against a bar of 9% and 39% for predicting no change", "least_change_taken_as_resolved": "26%"}, "mean bond length": {"bar": "missed, with an error in a change of 2.7% among films, against a bar of 2% and 22% for predicting no change", "least_change_taken_as_resolved": "4%"}, "mean coordination number": {"bar": "missed, with an error in a change of 13% (15% among films), against a bar of 10% and 69% for predicting no change", "least_change_taken_as_resolved": "17%"}}}, "known_limit": "In the comparison with measurements, five of nine films with much La or Zr had a calculated κ of 1.6 to 1.8 times the measured one, though two of LaLuO₃ had a third too little. So a rise in κ that comes from adding either may not be real.", "atoms_in_the_cell": {"Nb": 12, "O": 70, "Zr": 20}, "density_g_per_cm3": 5.233, "youngs_modulus_gpa": 130.512, "mean_coordination": 6.344, "mean_bond_length_angstrom": 2.086, "formation_energy_ev_per_atom": -3.324, "bulk_modulus_gpa": 113.09, "shear_modulus_gpa": 49.903, "failures": [], "structure_from_the_learned_potential": {"cubic_cell_side_angstrom": 10.939, "positions_angstrom": {"Nb": [[1.874, 7.441, 3.665], [6.964, 7.541, 4.437], [0.016, 4.441, 2.734], [9.977, 0.752, 10.109], [2.517, 4.106, 8.588], [9.461, 9.12, 2.408], [5.207, 5.116, 10.391], [5.502, 1.991, 3.716], [3.141, 0.814, 9.865], [0.145, 1.135, 2.091], [10.631, 2.47, 6.784], [4.549, 8.953, 5.981]], "O": [[6.778, 4.575, 6.626], [9.69, 4.907, 4.516], [4.101, 2.021, 5.088], [4.536, 4.781, 4.95], [8.274, 10.795, 9.318], [6.497, 5.041, 1.162], [6.067, 8.803, 7.952], [6.603, 1.498, 1.003], [6.939, 0.632, 3.432], [10.313, 1.644, 8.369], [6.369, 3.523, 10.208], [1.925, 10.671, 0.415], [9.799, 10.891, 1.164], [6.925, 3.366, 3.149], [6.896, 0.011, 6.755], [4.276, 10.684, 6.504], [1.243, 4.28, 1.344], [1.071, 10.73, 3.254], [5.372, 7.163, 10.725], [4.196, 3.379, 7.313], [2.149, 8.552, 2.052], [3.009, 7.928, 10.637], [9.348, 10.191, 6.355], [3.697, 7.926, 7.474], [0.629, 1.163, 5.79], [4.044, 5.333, 1.108], [2.774, 5.382, 6.861], [4.472, 9.432, 1.594], [8.678, 7.587, 3.387], [0.035, 10.216, 9.681], [4.8, 1.171, 8.942], [5.871, 10.233, 10.491], [4.41, 3.29, 2.697], [6.122, 9.253, 4.748], [1.083, 9.084, 6.604], [7.061, 5.593, 4.273], [10.936, 8.515, 4.037], [4.589, 0.499, 2.99], [3.191, 8.695, 4.694], [8.518, 2.201, 10.454], [8.822, 7.904, 8.864], [9.225, 3.906, 7.051], [1.037, 4.941, 9.137], [8.902, 4.977, 9.72], [0.374, 6.3, 3.013], [0.185, 1.835, 0.257], [10.282, 2.447, 3.013], [6.588, 2.186, 5.378], [6.236, 5.6, 8.751], [1.306, 6.745, 5.333], [0.81, 7.591, 9.186], [3.843, 5.606, 8.97], [8.298, 7.659, 5.875], [1.334, 3.423, 6.915], [5.55, 7.11, 5.841], [3.24, 6.355, 3.142], [2.0, 1.781, 2.215], [10.544, 6.499, 7.055], [9.164, 2.086, 5.411], [5.673, 7.198, 2.858], [3.659, 3.656, 10.267], [6.942, 2.192, 8.073], [2.125, 2.09, 9.013], [3.806, 1.335, 0.614], [1.459, 3.908, 4.05], [9.436, 10.541, 3.783], [7.713, 9.325, 1.794], [3.157, 10.011, 9.187], [9.353, 4.401, 1.705], [10.547, 8.353, 1.07]], "Zr": [[5.262, 1.556, 6.932], [3.004, 3.314, 1.231], [6.726, 1.164, 9.868], [8.027, 9.353, 7.786], [0.162, 10.228, 5.28], [8.001, 3.902, 5.204], [4.77, 8.73, 9.481], [10.075, 6.817, 5.03], [7.636, 4.061, 8.48], [2.863, 3.729, 5.397], [5.459, 5.155, 3.039], [1.182, 8.844, 10.775], [4.922, 5.551, 7.025], [2.866, 10.711, 2.183], [3.998, 7.454, 1.409], [1.671, 7.358, 7.312], [8.011, 0.45, 5.174], [7.709, 3.449, 1.058], [6.154, 10.554, 1.675], [10.059, 6.394, 8.97]]}}, "structure_relaxed_by_dft": {"cubic_cell_side_angstrom": 10.881, "positions_angstrom": {"Nb": [[1.893, 7.457, 3.661], [6.953, 7.667, 4.092], [0.033, 4.45, 2.759], [9.856, 0.638, 10.04], [2.561, 4.061, 8.514], [9.494, 9.051, 2.529], [5.133, 5.055, 10.306], [5.48, 2.018, 3.693], [3.099, 0.73, 9.788], [10.829, 1.048, 2.283], [10.585, 2.569, 6.895], [4.541, 8.91, 5.847]], "O": [[6.95, 4.645, 6.53], [9.682, 4.861, 4.64], [4.063, 1.97, 5.066], [4.614, 4.727, 4.923], [8.222, 10.641, 9.261], [6.387, 5.009, 1.081], [6.096, 8.699, 7.847], [6.664, 1.454, 0.968], [6.962, 0.728, 3.444], [10.352, 1.505, 8.355], [6.235, 3.447, 10.076], [1.958, 10.526, 0.307], [9.563, 10.692, 1.232], [6.806, 3.426, 3.109], [6.909, 10.852, 6.627], [4.283, 10.598, 6.501], [1.141, 4.28, 1.279], [1.142, 10.637, 3.3], [5.324, 7.112, 10.635], [4.225, 3.38, 7.276], [2.07, 8.451, 1.954], [2.976, 7.915, 10.472], [9.401, 10.2, 6.295], [3.774, 7.767, 7.33], [0.57, 1.283, 5.746], [3.946, 5.32, 1.104], [2.794, 5.359, 6.772], [4.435, 9.395, 1.592], [8.773, 7.375, 3.341], [10.867, 10.032, 9.648], [4.786, 1.15, 8.89], [5.846, 10.119, 10.474], [4.289, 3.282, 2.704], [6.013, 9.3, 4.602], [1.191, 9.069, 6.725], [7.027, 5.699, 4.075], [10.82, 8.548, 4.074], [4.591, 0.525, 2.929], [3.117, 8.794, 4.576], [8.465, 2.2, 10.204], [8.771, 7.599, 8.678], [9.527, 4.114, 7.668], [1.026, 4.809, 9.084], [8.6, 4.874, 10.039], [0.383, 6.293, 3.072], [10.86, 1.685, 0.418], [10.145, 2.497, 3.104], [6.547, 2.245, 5.343], [6.169, 5.535, 8.659], [1.338, 6.821, 5.338], [0.693, 7.351, 9.234], [3.77, 5.626, 8.91], [8.242, 7.82, 5.746], [1.422, 3.397, 6.861], [5.563, 7.133, 5.613], [3.269, 6.367, 3.184], [1.841, 1.735, 2.167], [10.554, 6.465, 7.022], [9.04, 2.342, 5.679], [5.617, 7.211, 2.698], [3.617, 3.647, 10.223], [6.935, 2.135, 7.971], [2.111, 2.04, 8.971], [3.737, 1.339, 0.604], [1.516, 3.901, 3.967], [9.588, 10.743, 3.722], [7.536, 9.156, 2.407], [3.203, 9.939, 8.981], [9.257, 4.504, 1.844], [10.405, 8.242, 1.144]], "Zr": [[5.243, 1.517, 6.889], [2.89, 3.264, 1.239], [6.676, 1.094, 9.809], [8.058, 9.098, 7.603], [0.333, 10.241, 5.362], [7.843, 3.993, 4.896], [4.78, 8.651, 9.357], [10.027, 6.804, 5.069], [7.57, 3.97, 8.428], [2.898, 3.691, 5.343], [5.346, 5.16, 2.955], [1.09, 8.687, 10.731], [4.942, 5.64, 6.916], [2.837, 10.687, 2.114], [3.926, 7.437, 1.323], [1.665, 7.271, 7.364], [8.072, 0.576, 5.191], [7.824, 3.62, 0.783], [6.153, 10.501, 1.741], [9.977, 6.013, 8.911]]}}, "run_times": ["melt and quench on the learned potential PET-MAD-S 1.6 (99 atoms): 7,568 s on 4 vCPUs (AMD EPYC).", "r²SCAN+rVV10 relaxation in VASP, 6 runs (99 to 102 atoms): 225 to 1,667 s each on 16 vCPUs (AMD EPYC, Intel Xeon).", "r²SCAN response to a field in VASP, 4 runs (99 to 102 atoms): 1,734 to 5,115 s each on 16 vCPUs (AMD EPYC, Intel Xeon).", "r²SCAN+rVV10 force constants in VASP, 4 runs (99 to 102 atoms): 454 to 803 s each on 16 vCPUs (AMD EPYC).", "r²SCAN+rVV10 elastic constants in VASP, 6 runs (99 to 102 atoms): 797 to 1,280 s each on 16 vCPUs (AMD EPYC, Intel Xeon).", "HSE06 levels in VASP, 4 runs (99 to 102 atoms): 260 to 459 s each on 16 vCPUs (AMD EPYC, Intel Xeon).", "r²SCAN optical spectrum in VASP, 4 runs (99 to 102 atoms): 597 to 1,037 s each on 16 vCPUs (AMD EPYC, Intel Xeon).", "melt and quench on the learned potential PET-MAD-S 1.6 (with VASP's single points, to correct its pressure), 5 runs (99 to 102 atoms): 5,696 to 11,349 s each on 4 vCPUs (AMD EPYC).", "r²SCAN response to a field in VASP (again, by damped steps, as the Born charges had missed their sum rule) (102 atoms): 5,321 s on 16 vCPUs (AMD EPYC)."]}